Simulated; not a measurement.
{"formula": "Ge4SeS3", "space_group": "P-1", "property": "a dopant's or impurity's charge states, levels and formation energy", "of": {"defect": "P on Se's site"}, "series": ["Guests on Se's site in Ge4SeS3 (P-1)", "P on Se's site in different crystals"], "results": {"r²SCAN+rVV10": {"method": {"name": "r²SCAN+rVV10 supercell at one k-point, searched from several starting structures in PBEsol, corrected for its size, and set against HSE06's band edges, with the energies of the states that are stable or nearly so from a larger supercell of 144 atoms at four k-points", "program": "VASP 6.6.1 for the supercells and the alignment of the band edges, and our DFT code for the host's permittivities, gap in HSE06 and competing phases, with our own scripts for the search, the relaxations and the size correction", "known_error": "As it's run here, 23 levels of single acceptors were 0.20 eV from measured ones on average, or 48% of their mean depth, and mostly too deep. It gave no value for 1 more, which may be the harder ones. The tests of the method as it's run here weren't blind: the calculation, and our rules for which values count, were refined after results on those cases had been seen, though nothing was fitted to them. With earlier builds and no larger supercell, a blind test missed our pass mark on 15 acceptors, whose depths were 0.20 eV from measured ones on average (75% of the mean depth), and mostly too large. Formation energies were checked only for 8 interstitial 3d metals in Si, and were 0.43 eV (16%) from measured ones on average, and mostly too low.", "formation_energies": "They are VASP's, all raised by 0.01 eV, which is our DFT code's difference from it on single points at a charge of −1, each with its own elements. That is because VASP's PAW files here are lighter."}, "values": {"host_band_gap_in_HSE06_eV": 1.62, "stable_charges": [0, -1], "transition_levels": [{"charges": "0/-1", "above_valence_band_eV": 0.04, "below_conduction_band_eV": 1.57, "kind": "probably a shallow acceptor"}], "formation_energy_with_fermi_level_at_valence_band_top_eV": {"+1": 1.22, "0": 1.17, "-1": 1.21}, "formation_energy_with_fermi_level_in_mid_gap_eV": 0.4, "growth_for_these_energies": {"favours_the_defect": "most", "chemical_potentials_from_elements_at_0_K_eV": {"P": -0.09, "Se": -0.48}, "in_equilibrium_with": ["the phases into which the crystal would decompose, in its place", "elemental Ge", "solid GeSe from Alexandria", "solid GePS (structure by analogy)", "solid GeS₂ from the Materials Project"]}, "unpaired_electrons": {"0": 1, "-1": 0}}, "bader_charges": {"method": "Bader's partition of r²SCAN+rVV10's density in our DFT code, on VASP's structures and spins, in units of e. They are usually much smaller than formal charges.", "by_the_cell's_charge": {"0": {"guest": -0.7, "atom_that_it_replaces": -0.68, "nearest_neighbours": [{"element": "Ge", "count": 3, "mean_charge": 0.73, "in_the_perfect_crystal": 0.8}]}, "−1": {"guest": -0.81, "atom_that_it_replaces": -0.68, "nearest_neighbours": [{"element": "Ge", "count": 4, "mean_charge": 0.72, "in_the_perfect_crystal": 0.8}]}}}, "second_code": {"method": "Our DFT code repeated the stable states in r²SCAN+rVV10 as single points on VASP's structures and spins, with its own PAW files and its own energies of the elements. It then searched each for a lower electronic state, with the spin free and the atoms held. The structures, the band edges, any change in a larger supercell and any hydrogen-like estimate are taken from the first calculation, so those aren't checked.", "levels_above_valence_band": {"(0/−1)": {"VASP_eV": 0.04, "dft_eV": 0.05, "difference_as_percent_of_the_gap": 0.5}}, "formation_energy_from_the_elements_in_mid_gap": {"VASP_eV": 0.8, "dft_eV": 0.8, "difference_as_percent": 1.0}, "search_by_charge": {"0": "It found no state more than 0.05 eV lower.", "−1": "It found no state more than 0.05 eV lower."}}}, "HSE06": {"method": {"name": "HSE06 supercell at one k-point, with the atoms relaxed from where r²SCAN+rVV10 left them after a search in PBEsol, and corrected for its size, with r²SCAN+rVV10's changes of energy in a larger supercell of 144 atoms at four k-points", "program": "Our DFT code, after the semilocal runs in VASP 6.6.1, with our own scripts for the search, the relaxations and the size correction", "known_error": "As it's run here, 22 levels of single acceptors were 0.12 eV from measured ones on average, or 29% of their mean depth. It gave no value for 2 more, which may be the harder ones. The tests of the method as it's run here weren't blind: the calculation, and our rules for which values count, were refined after results on those cases had been seen, though nothing was fitted to them."}, "values": {"host_band_gap_eV": 1.64, "stable_charges": [0, -1], "transition_levels": [{"charges": "0/-1", "above_valence_band_eV": 0.19, "below_conduction_band_eV": 1.45, "doubt": "Its hole may be widely spread, which in so small a cell makes it too deep"}]}}, "DD-RSH-CAM": {"method": {"name": "DD-RSH-CAM supercell at one k-point, with the atoms relaxed from where r²SCAN+rVV10 left them after a search in PBEsol, and corrected for its size, with r²SCAN+rVV10's changes of energy in a larger supercell of 144 atoms at four k-points", "program": "Our DFT code, after the semilocal runs in VASP 6.6.1, with our own scripts for the search, the relaxations and the size correction", "known_error": "As it's run here, 20 levels of single acceptors were 0.53 eV from measured ones on average, or 122% of their mean depth, and mostly too deep. We count that as a miss. It gave no value for 4 more, which may be the harder ones. The tests of the method as it's run here weren't blind: the calculation, and our rules for which values count, were refined after results on those cases had been seen, though nothing was fitted to them."}, "values": {"host_band_gap_eV": 1.57, "stable_charges": [0, -1], "transition_levels": [{"charges": "0/-1", "above_valence_band_eV": 0.22, "below_conduction_band_eV": 1.35, "doubt": "Its hole may be widely spread, which in so small a cell makes it too deep"}]}}}, "agreement": "The functionals r²SCAN+rVV10, HSE06 and DD-RSH-CAM agree that this defect can turn negative (an acceptor level), and that it is stable at a charge of 0 and −1. A level counts here however deep it is, and needn't dope the crystal. The one level that can be compared is (0/−1): r²SCAN+rVV10, HSE06 and DD-RSH-CAM put it 2%, 12% and 14% of the way up their gaps, and differ by 12% of the gap. These results aren't independent: the hybrids start from r²SCAN+rVV10's structures and spins, or from each other's, and try no other charge, and r²SCAN+rVV10 takes HSE06's band edges.", "formation_energy_from_the_elements_in_mid_gap": {"about": "The guest comes from its element at 0 K, and any atom that it replaces returns to its own, so no compound limits their chemical potentials. The Fermi level is in the middle of HSE06's gap, and each method has its own lowest charge there. The elements have r²SCAN's structures and magnetic orders in each method, but for weak moments and moves worth under 0.05 eV, and any change that r²SCAN found in a larger supercell is added in each. Unless it's noted otherwise, the r²SCAN and rev-vdW-DF2 values are VASP's, shifted by our DFT code's difference from it on single points in r²SCAN. The HSE06 value comes from the same code and supercells as its levels, with no dispersion forces. The rev-vdW-DF2 value comes from single points in VASP on r²SCAN's structures and spins, at each charge within 0.5 eV of the lowest in r²SCAN. HSE06's and rev-vdW-DF2's formation energies haven't been checked against measurements.", "r²SCAN+rVV10": {"program": "VASP, shifted towards our DFT code", "charge": -1, "energy_eV": 0.8}, "HSE06": {"program": "our DFT code", "charge": -1, "energy_eV": 0.83, "by_charge_with_fermi_level_at_valence_band_top_eV": {"0": 1.46, "−1": 1.65}}, "rev-vdW-DF2": {"program": "VASP, shifted towards our DFT code", "charge": -1, "energy_eV": 0.82}, "agreement": {"on_the_sign": "they agree", "spread_eV": 0.03, "spread_as_percent_of_the_mean_size": 4}}, "explaining_quantities": {"about": "These are for the first supercell, and the charges that came out stable, except those whose energy is only an estimate. Each functional relaxes from the last one's structure, and stops once it's predicted to gain under 8 meV more (16 in r²SCAN, after its first step), so distances may be a few hundredths of an Å off its own minimum, or still the last one's. One k-point can split bonds that should be equal, by as much as 6% for a soft centre in a narrow gap, and so a splitting of that size doesn't show a real distortion. A guest's move off its site may be false too. Orbitals are Kohn–Sham ones at the supercell's one k-point, which misses the band edges, and count from that functional's own valence-band top with no correction for the cell's charge, so they aren't transition levels. The nearest atoms needn't all be bonded.", "host_band_edges_on_r²SCAN+rVV10's_structure_with_the_mean_potentials_aligned": {"r²SCAN+rVV10": {"valence_band_top_eV": 0.0, "conduction_band_bottom_eV": 1.24}, "HSE06": {"valence_band_top_eV": -0.19, "conduction_band_bottom_eV": 1.43}}, "host_static_permittivity_in_r²SCAN_principal_values": [16.8, 17.2, 20.9], "r²SCAN+rVV10": {"moments_and_shares": "within VASP's atomic spheres", "nearest_atoms_of_the_replaced_atom_Å": {"Ge": [2.54, 2.55, 2.57]}, "by_charge": {"0": {"nearest_atoms_Å": {"Ge": [2.38, 2.43, 2.43]}, "guest_off_its_site_Å": 0.12, "largest_move_of_a_host_atom_Å": 0.2, "the_cell's_moment_μB": 1, "moment_on_the_guest_μB": 0.13, "highest_filled_orbital": {"eV": -0.11, "percent_on_the_guest": 6}, "lowest_empty_orbital": {"eV": 0.11, "percent_on_the_guest": 15}}, "-1": {"nearest_atoms_Å": {"Ge": [2.43, 2.44, 2.44, 2.56]}, "guest_off_its_site_Å": 0.05, "largest_move_of_a_host_atom_Å": 0.84, "the_cell's_moment_μB": 0, "highest_filled_orbital": {"eV": -0.16, "percent_on_the_guest": 2}, "lowest_empty_orbital": {"eV": 1.34, "percent_on_the_guest": 0}}}}, "HSE06": {"moments_and_shares": "Hirshfeld's and Voronoi's, in our DFT code", "nearest_atoms_of_the_replaced_atom_Å": {"Ge": [2.54, 2.55, 2.56]}, "by_charge": {"0": {"nearest_atoms_Å": {"Ge": [2.37, 2.43, 2.44]}, "guest_off_its_site_Å": 0.13, "largest_move_of_a_host_atom_Å": 0.19, "the_cell's_moment_μB": 1, "moment_on_the_guest_μB": 0.27, "highest_filled_orbital": {"eV": -0.12, "percent_on_the_guest": 8}, "lowest_empty_orbital": {"eV": 0.42, "percent_on_the_guest": 22}}, "-1": {"nearest_atoms_Å": {"Ge": [2.43, 2.44, 2.44, 2.55]}, "guest_off_its_site_Å": 0.07, "largest_move_of_a_host_atom_Å": 0.85, "the_cell's_moment_μB": 0, "highest_filled_orbital": {"eV": -0.17, "percent_on_the_guest": 2}, "lowest_empty_orbital": {"eV": 1.74, "percent_on_the_guest": 1}}}}, "DD-RSH-CAM": {"moments_and_shares": "Hirshfeld's and Voronoi's, in our DFT code", "nearest_atoms_of_the_replaced_atom_Å": {"Ge": [2.54, 2.55, 2.57]}, "by_charge": {"0": {"nearest_atoms_Å": {"Ge": [2.38, 2.44, 2.44]}, "guest_off_its_site_Å": 0.13, "largest_move_of_a_host_atom_Å": 0.2, "the_cell's_moment_μB": 1, "moment_on_the_guest_μB": 0.23, "highest_filled_orbital": {"eV": -0.1, "percent_on_the_guest": 8}, "lowest_empty_orbital": {"eV": 0.47, "percent_on_the_guest": 20}}, "-1": {"nearest_atoms_Å": {"Ge": [2.44, 2.45, 2.45, 2.55]}, "guest_off_its_site_Å": 0.07, "largest_move_of_a_host_atom_Å": 0.85, "the_cell's_moment_μB": 0, "highest_filled_orbital": {"eV": -0.17, "percent_on_the_guest": 2}, "lowest_empty_orbital": {"eV": 1.7, "percent_on_the_guest": 1}}}}}, "structure": {"host": {"relaxed_in": "r²SCAN+rVV10", "relaxed_by": "our DFT code", "cell": {"a": 5.773, "b": 5.773, "c": 11.269, "alpha": 101.96, "beta": 101.63, "gamma": 101.46}, "sites": [["Ge", "2i", 0.1141, 0.2519, 0.1172], ["Ge", "2i", 0.2436, 0.6238, 0.6297], ["Ge", "2i", 0.2426, 0.8629, 0.371], ["Ge", "2i", 0.3783, 0.2491, 0.8775], ["Se", "2i", 0.299, 0.2985, 0.3499], ["S", "2i", 0.1939, 0.2135, 0.657], ["S", "2i", 0.2077, 0.6946, 0.1495], ["S", "2i", 0.2966, 0.8087, 0.8512]], "starting_structure": "an ordered model of a disordered alloy, made by putting other elements into a structure from the Materials Project or the Crystallography Open Database and relaxing it with the learned potential PET-OMat"}, "defect_in_r²SCAN+rVV10": {"supercell_vectors_Å": [[2.353, -11.303, 0.0], [-11.546, -0.059, -0.001], [-3.515, 2.827, -10.665]], "the_16_nearest_atoms_from_the_guest_by_charge_Å": {"0": [["Ge", -0.42, 0.33, -2.32], ["Ge", 0.13, -2.39, 0.39], ["Ge", 2.36, 0.4, 0.42], ["Ge", -3.09, 0.27, 0.28], ["Ge", -0.92, 3.02, 0.27], ["S", -2.78, -0.13, -2.08], ["S", -0.5, 2.74, -2.09], ["Ge", -1.35, 1.04, 3.08], ["S", 2.95, -0.06, -1.95], ["S", 0.67, -2.88, -1.97], ["S", 2.35, 2.81, 0.02], ["S", -2.23, -2.91, 0.01], ["Se", 1.17, 1.42, 3.29], ["S", -1.2, -1.36, 3.36], ["Ge", 2.22, -1.72, 3.04], ["S", -3.29, 2.66, 0.04]], "-1": [["Ge", 0.1, -2.41, 0.25], ["Ge", 2.39, 0.42, 0.23], ["Ge", -0.47, 0.35, -2.37], ["Ge", -1.08, 0.85, 2.17], ["Ge", -1.07, 3.13, 0.12], ["Ge", -3.29, 0.39, 0.11], ["S", -0.57, 2.78, -2.21], ["S", 2.88, -0.02, -2.16], ["S", -1.16, -1.46, 3.09], ["S", 0.61, -2.85, -2.14], ["S", -2.87, -0.04, -2.21], ["Se", 1.26, 1.45, 3.08], ["S", -2.28, -2.84, -0.12], ["S", 2.3, 2.84, -0.12], ["Ge", 2.21, -1.7, 2.9], ["S", -3.43, 2.78, -0.17]]}}}, "notes": {"on all the methods": ["Charges from +1 to −1 were calculated, in a supercell of 64 atoms whose images lie 11.5 Å apart. There, at one mean-value k-point, away from Γ, VASP relaxed 48 defect structures with PBEsol, and then, with r²SCAN+rVV10, the best at each charge that the defect held. A relaxation stops, often at its first step in the second functional, once it is predicted to gain under 4 meV more in the first or 8 meV in the second (16 after its first step), and that gain is counted. One that runs out of steps may have up to 50 meV left. The size correction (after Kumagai and Oba) uses a static permittivity of 17 to 21 by axis. Of the structures in PBEsol, 20 began from random distortions, at charges of +1, 0 and −1. Where PBEsol left other forms near the best there, the lowest few were relaxed in r²SCAN+rVV10 too. Last, five in PBEsol began from the best structure of a nearby charge. That stage, with its finds carried to nearby charges, lowered the first supercell's own state by 0.08 eV at −1.", "Only the nearest neighbours are listed, so longer bonds may be left out.", "Every value leaves out spin–orbit coupling, which in r²SCAN+rVV10 hardly changes the host's gap.", "The host was relaxed with its symmetry kept. On a coarser k-mesh that both codes took, VASP's gap with the supercell's PAW files differs from our DFT code's in HSE06 by +0.005 eV (+0.3%), and in DD-RSH-CAM by +0.045 eV (+2.9%). The conduction-band bottom is set by our DFT code's gap, so depths below it from VASP's cells would change by as much against VASP's own.", "DD-RSH-CAM's share of exact exchange comes from the electronic permittivity in r²SCAN, and wasn't made self-consistent. Fitted to the screening in the random-phase approximation on r²SCAN's bands, its inverse range is 1.26 Å⁻¹.", "The search can still miss a lower structure. In 91 settled defects of a random sample, twelve further random starting structures at each charge that they held lowered the least energy at some Fermi level by over 0.1 eV in 11, in r²SCAN's first supercell. The median of those falls was 0.4 eV (17% of the gap), and the largest 1.9 eV. Counting unstable charges too, 27 of 424 states fell by over 0.1 eV. This record's values include no such further random structures.", "At a charge of −1, the stage with random starts replaced the search's earlier state, for a gain of under 0.5 eV. That earlier state didn't go on to any larger supercell or hybrid, where it could be the lower. ", "To scale any error here, 0.1 eV is 6.2% of this crystal's gap in HSE06. The tests and other runs of ours that the methods' notes cite mostly used earlier builds of the programs."], "on r²SCAN+rVV10": ["Aligned by the mean electrostatic potential, HSE06's valence-band top lies 0.19 eV below r²SCAN+rVV10's, and its conduction-band bottom 0.19 eV above r²SCAN+rVV10's, whose gap is 1.24 eV with the supercell's settings. Unless it is said below, a deep level stays put while those edges move, so its depth changes by that edge's shift.", "With r²SCAN+rVV10, VASP also relaxed the states that are stable or nearly so in a larger supercell, of 144 atoms whose images lie 15.3 Å apart, and corrected them likewise. That changed their energies by +0.03 eV at +1, −0.05 eV at 0 and 0.00 eV at −1. In that cell they and the perfect crystal were last relaxed with four k-points in place of one, which by itself changed their energies by up to 0.03 eV, except that a state with a trapped or a widely spread carrier kept one, and takes that change from a state without it. The results include those changes, while the structures are the first cell's. Any other charge takes the change of the nearest one that was repeated. Counting from the valence-band top, the first cell alone gave (0/−1) shallow, about 0.043 eV from the valence-band top by a hydrogen-like model.", "No positive state was found to be stable in the gap (though the crossing (+1/0) lies only 0.05 eV inside the valence band). At a charge of 0 the hole has a wide orbital made of the band's own states, so that hole's energy is counted from the valence-band top, and moves with it from r²SCAN to HSE06.", "At a charge of −1, it has 4 Ge at 2.43 to 2.56 Å, where Se had 3 Ge at 2.55 Å, and one Ge atom has moved 0.8 Å towards the defect's site. At a charge of 0, with one unpaired electron, it has 3 Ge at 2.38 to 2.43 Å, where Se had 3 Ge at 2.55 Å.", "At a charge of +1 it or the atoms near it can rearrange, but the best such structure that was found misses being stable by 0.05 eV where it comes nearest: it has 1 S at 2.14 Å and 3 Ge at 2.43 to 2.51 Å, where Se had 3 Ge at 2.55 Å, and lies 0.6 Å off the site, and one S atom has moved 0.9 Å towards the defect's site.", "These energies put the crystal 27 meV per atom above its competing phases of other formulas, which is within the functional's error, so it is taken as level with them, which narrows the chemical potentials' range or fixes them.", "With the Fermi level less than 0.40 eV below the conduction-band bottom its energy is below zero, so it would form until it had pushed the Fermi level back.", "The level (0/−1) is probably shallow, since nearly all of its depth is the correction for the cell's size.", "The chemical potentials rest on energies at 0 K in r²SCAN+rVV10, by our DFT code, of the elements, the host and any competing phases, each relaxed within its symmetry and searched for lower magnetic states in small cells. Those phases were picked from lists of known and predicted crystals by earlier calculations and learned potentials' estimates, so one may have been missed. Unmeasured cells that seem to be only the host with a little of the guest weren't counted.", "The potentials depend on a compound of which our lists have no measured structure. If it isn't really so stable, the defect would usually cost less."], "on HSE06": ["Our DFT code then relaxed the perfect cell and three of the defect's structures in HSE06, on the same lattice but without dispersion forces. The perfect cell's atoms moved by up to 0.02 Å, which gained 0.02 eV, and the defect's structures were given the same moves beforehand. The valence-band top and the gap of 1.64 eV are HSE06's by our DFT code for the crystal's own cell, whose atoms were relaxed likewise, but on a k-mesh and with its symmetry kept. That widened the gap by 0.02 eV.", "A carrier that is widely spread in r²SCAN isn't shown to be localised in the hybrid. In so small a cell such a hole's exchange with itself and the size correction tend to make its level too deep, and it may really be shallow.", "At each structure's end our DFT code searched for a lower electronic state, with the net spin free. The atoms were held in that search, so it can miss a state that is lower only once they have moved. For the states that count it found none more than 0.03 eV lower.", "With r²SCAN+rVV10, VASP also relaxed the states that are stable or nearly so in a larger supercell, of 144 atoms whose images lie 15.3 Å apart, and corrected them likewise. That changed their energies by +0.03 eV at +1, −0.05 eV at 0 and 0.00 eV at −1. In that cell they and the perfect crystal were last relaxed with four k-points in place of one, which by itself changed their energies by up to 0.03 eV, except that a state with a trapped or a widely spread carrier kept one, and takes that change from a state without it. HSE06 wasn't run in that cell, and its energies at those charges are given the same changes. Any other charge takes the change of the nearest one that was repeated.", "As the Fermi level rises through the gap, the defect's charge goes from 0 to −1. (0/−1) lies 0.19 eV above the valence-band top and 1.45 eV below the conduction-band bottom. No positive state was found to be stable in the gap (though the crossing (+1/0) lies only 0.01 eV inside the valence band).", "Counting from the valence-band top, the study from r²SCAN+rVV10's energies, in HSE06's gap of 1.62 eV on r²SCAN's structure, has (0/−1) at 0.04 eV.", "At a charge of −1, it has 4 Ge at 2.43 to 2.55 Å, where Se had 3 Ge at 2.54 Å, and one Ge atom has moved 0.8 Å towards the defect's site. At a charge of 0, with one unpaired electron and 40% of the atoms' spin on one P and one Ge, it has 3 Ge at 2.37 to 2.44 Å, where Se had 3 Ge at 2.54 Å.", "At a charge of +1 it can rearrange, but the best such structure that was found misses being stable by 0.01 eV where it comes nearest: it has 1 S at 2.14 Å and 3 Ge at 2.44 to 2.51 Å, where Se had 3 Ge at 2.54 Å, and lies 0.6 Å off the site, and one S atom has moved 0.9 Å towards the defect's site.", "The defect's own relaxation in HSE06 gained 0.02 eV at +1, 0.02 eV at 0 and 0.01 eV at −1.", "The following capture's numbers are only for information, and aren't settled, since a carrier has a wide orbital, which so small a cell confines. At a charge of 0 the defect can capture an electron from the conduction-band bottom, which frees 1.45 eV. The atoms then move, by 8.5 amu^½ Å in mass-weighted distance, and give 0.30 eV to phonons, so the emission peaks at 1.15 eV. Of that relaxation, 0.08 eV is the correction for the cell's size, mostly for the ions' polarisation beyond it. The motion and its forces are only those within the cell. By the forces that set off that motion, the phonons' mean energy is 21 meV, and so the Huang–Rhys factor is 14. That makes the band 0.19 eV wide at half its height in the cold, and 0.30 eV at 300 K. The two states' parabolas cross 1.1 eV up, which is the classical barrier to capture without light. Any error in HSE06's gap passes into these energies."], "on DD-RSH-CAM": ["Our DFT code then relaxed the perfect cell and three of the defect's structures in DD-RSH-CAM, on the same lattice but without dispersion forces. The perfect cell's atoms moved by up to 0.01 Å, which gained 0.01 eV, and the defect's structures were given the same moves beforehand. The valence-band top and the gap of 1.57 eV are DD-RSH-CAM's by our DFT code for the crystal's own cell, whose atoms were relaxed likewise, but on a k-mesh and with its symmetry kept. That widened the gap by 0.01 eV. DD-RSH-CAM's share of exact exchange falls from 100% at short range to 9% at long range, which is the inverse of the crystal's electronic permittivity, and is half way between at 0.4 Å.", "A carrier that is widely spread in r²SCAN isn't shown to be localised in the hybrid. In so small a cell such a hole's exchange with itself and the size correction tend to make its level too deep, and it may really be shallow.", "At each structure's end our DFT code searched for a lower electronic state, with the net spin free. The atoms were held in that search, so it can miss a state that is lower only once they have moved. For the states that count it found none more than 0.03 eV lower.", "With r²SCAN+rVV10, VASP also relaxed the states that are stable or nearly so in a larger supercell, of 144 atoms whose images lie 15.3 Å apart, and corrected them likewise. That changed their energies by +0.03 eV at +1, −0.05 eV at 0 and 0.00 eV at −1. In that cell they and the perfect crystal were last relaxed with four k-points in place of one, which by itself changed their energies by up to 0.03 eV, except that a state with a trapped or a widely spread carrier kept one, and takes that change from a state without it. DD-RSH-CAM wasn't run in that cell, and its energies at those charges are given the same changes. Any other charge takes the change of the nearest one that was repeated.", "As the Fermi level rises through the gap, the defect's charge goes from 0 to −1. (0/−1) lies 0.22 eV above the valence-band top and 1.35 eV below the conduction-band bottom. No positive state was found to be stable in the gap (though the crossing (+1/0) lies only 0.04 eV inside the valence band).", "Counting from the valence-band top, the study from r²SCAN+rVV10's energies, in HSE06's gap of 1.6 eV, has (0/−1) at 0.04 eV. That puts (0/−1) 1.57 eV below HSE06's conduction-band bottom.", "At a charge of −1, it has 4 Ge at 2.44 to 2.55 Å, where Se had 3 Ge at 2.55 Å, and one Ge atom has moved 0.8 Å towards the defect's site. At a charge of 0, with one unpaired electron and 35% of the atoms' spin on one P and one Ge, it has 3 Ge at 2.38 to 2.44 Å, where Se had 3 Ge at 2.55 Å.", "At a charge of +1 it can rearrange, but the best such structure that was found misses being stable by 0.04 eV where it comes nearest: it has 1 S at 2.14 Å and 3 Ge at 2.44 to 2.52 Å, where Se had 3 Ge at 2.55 Å, and lies 0.6 Å off the site, and one S atom has moved 0.9 Å towards the defect's site.", "The defect's own relaxation in DD-RSH-CAM gained 0.02 eV at +1, 0.01 eV at 0 and 0.01 eV at −1.", "The following capture's numbers are only for information, and aren't settled, since a carrier has a wide orbital, which so small a cell confines. At a charge of 0 the defect can capture an electron from the conduction-band bottom, which frees 1.35 eV. The atoms then move, by 8.4 amu^½ Å in mass-weighted distance, and give 0.28 eV to phonons, so the emission peaks at 1.07 eV. Of that relaxation, 0.08 eV is the correction for the cell's size, mostly for the ions' polarisation beyond it. The motion and its forces are only those within the cell. By the forces that set off that motion, the phonons' mean energy is 20 meV, and so the Huang–Rhys factor is 14. That makes the band 0.17 eV wide at half its height in the cold, and 0.29 eV at 300 K. The two states' parabolas cross 1.0 eV up, which is the classical barrier to capture without light. Any error in DD-RSH-CAM's gap passes into these energies."]}, "run_times": ["HSE06 single point, with a search for lower states, in our DFT code, 2 runs (64 atoms): 109 to 176 s each on 8 vCPUs (AMD EPYC).", "HSE06 relaxation, with a search for lower states, in our DFT code, 4 runs (64 atoms): 109 to 394 s each on 8 vCPUs (AMD EPYC).", "HSE06 band edges of the host in our DFT code, 2 runs (16 atoms): 18 to 26 s each on 16 vCPUs (AMD EPYC).", "HSE06 relaxation of the host's own cell in our DFT code (16 atoms): 64 s on 8 vCPUs (Intel Xeon).", "DD-RSH-CAM single point, with a search for lower states, in our DFT code, 2 runs (64 atoms): 258 to 337 s each on 8 vCPUs (AMD EPYC, Intel Xeon).", "DD-RSH-CAM relaxation, with a search for lower states, in our DFT code, 4 runs (64 atoms): 144 to 1,029 s each on 8 vCPUs (AMD EPYC, Intel Xeon).", "DD-RSH-CAM band edges of the host in our DFT code, 2 runs (16 atoms): 22 to 32 s each on 16 vCPUs (AMD EPYC).", "DD-RSH-CAM relaxation of the host's own cell in our DFT code (16 atoms): 215 s on 8 vCPUs (Intel Xeon).", "HSE06 single point of a reference in our DFT code, 2 runs (3 to 4 atoms): 9 to 17 s each on 8 vCPUs (AMD EPYC).", "r²SCAN+rVV10 single point, with a search for lower states, in our DFT code, 3 runs (64 atoms): 51 to 191 s each on 8 vCPUs (AMD EPYC, Intel Xeon).", "r²SCAN+rVV10 single point of a reference in our DFT code, 2 runs (3 to 4 atoms): 3 to 10 s each on 8 vCPUs (AMD EPYC, Intel Xeon)."]}